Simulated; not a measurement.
{"formula": "RbLiCoBr4", "space_group": "P2_1/m", "property": "magnetic ordering temperature, exchange couplings and magnons", "method": {"name": "r²SCAN+U+rVV10 (U = 2.3 eV on Co) fit to collinear orders' energies, with a classical Monte Carlo", "program": "The DFT code and UppASD 6.0.2", "known_error": "On oxides and fluorides with a U it was mostly too low, and came within a quarter of the measured ordering temperature for 7 of 9 in our first test but only 1 of 11 in a second, where it gave 0.1 to 2 times the measured one, and it was far too high for a ferromagnetic iodide."}, "notes": ["These values belong to the calculated collinear order, which may well not be the real one, and another order would have others.", "The couplings are from the energies of collinear orders, with the relaxed crystal held. 17 runs were made, in cells of up to 28 atoms. The k-meshes have 12 to 24 points.", "The model leaves out anisotropy, which can hold a collinear order against a small gain.", "The Curie–Weiss temperature is much rougher than an ordering temperature, and can have the wrong sign where couplings compete.", "A coupling's neighbours are the number of such pairs that an atom of its first site has, on average.", "With the same couplings, quantum spins S would have mean-field and Curie–Weiss temperatures (S + 1)/S times as large as these classical ones.", "With a U the couplings and magnons may still be too strong. Classical spins order too low, which can hide that in the temperature.", "The remaining notes are on the crystal's structure and ground state.", "In our tests on five chlorides and bromides, the gap in r²SCAN with a U was up to 1.5 eV too narrow.", "r²SCAN+U+rVV10 can choose the wrong magnetic order, or give one to a crystal that really has none."], "caution": "Some of these results are doubtful; see the notes after them.", "structure": {"cell": {"a": 6.394, "b": 7.477, "c": 9.069, "beta": 105.78}, "sites": [["Rb", "2e", 0.2358, 0.25, 0.078], ["Li", "2e", 0.2996, 0.25, 0.6498], ["Co", "2e", 0.8122, 0.25, 0.6753], ["Br", "2e", 0.5082, 0.25, 0.4522], ["Br", "2e", 0.643, 0.25, 0.8879], ["Br", "4f", 0.0647, 0.0027, 0.7204]], "relaxed_in": "r²SCAN+U+rVV10 (U = 2.3 eV on Co)", "starting_structure": "a calculated one from the Alexandria database"}, "values": {"neel_temperature_K": null, "mean_field_temperature_K": null, "curie_weiss_temperature_K": -7.2, "model_keeps_the_order": false, "magnon_bandwidth_meV": null, "mean_spins_with_what_they_induce_μB": {"Co": 3.0}, "chief_couplings": [{"pair": "Co–Co", "distance_Å": 5.75, "neighbours": 2, "spins": "opposed", "J_meV": -0.12}, {"pair": "Co–Co", "distance_Å": 5.83, "neighbours": 2, "spins": "opposed", "J_meV": -0.13}, {"pair": "Co–Co", "distance_Å": 6.39, "neighbours": 2, "spins": "parallel", "J_meV": -0.01}, {"pair": "Co–Co", "distance_Å": 6.84, "neighbours": 2, "spins": "opposed", "J_meV": -0.37}, {"pair": "Co–Co", "distance_Å": 7.48, "neighbours": 2, "spins": "parallel", "J_meV": -0.27}, {"pair": "Co–Co", "distance_Å": 8.8, "neighbours": 2, "spins": "opposed", "J_meV": -0.03}, {"pair": "Co–Co", "distance_Å": 9.07, "neighbours": 2, "spins": "parallel", "J_meV": 0.0}]}, "ground_state": {"method": "r²SCAN+U+rVV10", "program": "dft", "energy_above_hull_meV_per_atom": 40, "magnetic_order": "antiferromagnetic"}, "notes_on_the_results": {"notes": ["They are fitted to E = −Σ J e·e over pairs of unit vectors, so a positive J favours parallel spins. There are 7 couplings, out to 9.1 Å, which take in those of longer bonds. The fit misses the energies by 0.00 meV per spin, where those energies span 1.3 meV per spin.", "All of one atom's couplings add up to: Co +0.71 meV. In such a sum each counts as positive where it favours this order. In the model, parallel spins lie 1.3 meV per spin above this order, with the structure held.", "Cooled in UppASD, the model ends in a spiral or canted state, 0.09 meV per spin below this order. That gain is 20.6% of the cooled state's energy. In that state the Co–Co pairs at 6.84 Å that are opposed in this order have a mean cosine of −0.59, and the Co–Co pairs at 7.48 Å that are parallel in this order have a mean cosine of −0.31.", "In a classical Monte Carlo (UppASD) the cooled state orders at 1.6 K, against 3.4 K in mean field. Since that state isn't the collinear order that was calculated, neither of its temperatures is given as a value."]}, "run_times": {"this_property": ["r²SCAN+U+rVV10 single point, 2 runs (14 atoms, 24 k-points, spin-polarised): 20 to 32 s each on 4 vCPUs (Intel Xeon).", "r²SCAN+U+rVV10 single point, 15 runs (28 atoms, 12 k-points, spin-polarised): 6 to 24 s each on 16 vCPUs, summing to 3.8 min.", "UppASD, classical Heisenberg Monte Carlo temperature scan with the model's ground state (2 spins and 14 couplings per cell, supercells of some thousands of spins): 28 s on 16 vCPUs (AMD EPYC).", "Together these used 71 vCPU-minutes."]}}